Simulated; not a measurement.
{"title": "HF turning OH into H₂O, with H₂O as the proton's relay, on hydroxylated wurtzite ZnO(0001), with 5.6 bridging OH per nm²", "sort": "an anion's removal by an acid", "process": "chemical etching, by neutral molecules or atoms in a vacuum, with no ions, light or solvent", "equation": "*Zn + *OH + HF(g) + H₂O(g) → *Zn–F + H₂O(g) + H₂O(g)", "notation": "A star marks an atom that is bound to the rest of the solid, a dot a dangling bond, and (g) one molecule or atom in the gas.", "surface": "hydroxylated wurtzite ZnO(0001), with 5.6 bridging OH per nm².", "molecules": ["HF, hydrogen fluoride", "H₂O, water"], "series": [{"series": "A molecule parts over two of the surface's atoms (the proton's relay: H₂O; the surface: hydroxylated wurtzite ZnO(0001), with 5.6 bridging OH per nm²; the atoms to which its halves are drawn: Zn and OH)", "what_changes": "the etchant", "here": "HF"}, {"series": "A molecule parts over two of the surface's atoms (the etchant: HF; the surface: hydroxylated wurtzite ZnO(0001), with 5.6 bridging OH per nm²; the atoms to which its halves are drawn: Zn and OH)", "what_changes": "the proton's relay", "here": "H₂O"}, {"series": "A molecule parts over two of the surface's atoms (the etchant: HF; the proton's relay: H₂O; the atoms to which its halves are drawn: a cation and OH)", "what_changes": "the surface and its site", "here": "hydroxylated wurtzite ZnO(0001), with 5.6 bridging OH per nm²; Zn and OH"}], "method": {"slab": "The slab was cut from the bulk crystal, with 4 bilayers, of which the lowest 2 are held. It has one OH for every two top Zn, at places that were sought with the learned potential PET-MAD and ranked in r²SCAN+rVV10. Its back has H on half of the O, which fills its bands. For this record DFT relaxed all but the 54 held atoms of the slab's 114 (Zn₄₈H₁₂O₅₄), in a periodic cell of 11.17 by 11.17 Å at 120° (1.08 nm²) that is 27.5 Å high. The cell's sides and the held atoms' places were set beforehand, with our DFT code, another plane-wave PAW code.", "dft": "Plane-wave PAW DFT in VASP 6.6.1, with a cutoff of 500 eV, the Γ point alone, Gaussian smearing of 0.01 eV and a dipole correction. Each gas is one molecule in a box, at the same cutoff. The PAW datasets are VASP's F_GW_new, H_GW, O_GW_new and Zn_GW, whose projectors are applied in real space on slabs. Structures were converged on r²SCAN+rVV10's own forces, to 0.03 eV/Å unless a doubt says otherwise, by our optimiser, in which a learned potential only chooses the next point. Each energy is then a single point from a fresh start, with its total moment held at a whole number. Where a closed shell on a slab had orbitals that polarise easily, or a narrow gap, a start with opposed moments was tried too, and a triplet if that won, if the gap was narrow or, in r²SCAN+rVV10, if one atom had filled and empty levels close together. A molecule with a small gap was tried at other total moments. Other methods began from r²SCAN+rVV10's moments, and on a slab kept an open shell's total. The lowest state is given, and that search can miss a lower one. The values in HSE06-D3(BJ), rev-vdW-DF2 and RPBE are such single points on r²SCAN+rVV10's structures, and not those methods' own minima or saddles. RPBE has no dispersion term, so can put a state that dispersion binds, as it does a large adsorbed molecule, far too high. Short launches in RPBE start each run, seed its spins, and print the charges of r²SCAN+rVV10's orbitals, which they then hold still. Their energies and forces, of which VASP can warn, aren't used. HSE06's exact exchange is on VASP's coarser grid (PRECFOCK = Fast), which by an estimate puts about 1% of such cases off by 0.02 to 0.05 eV, or over 10% of a small value.", "search": "Paths were searched with the potential PET-MAD (PET-MAD-S 1.6, learned from r²SCAN without spin), with D3(BJ) added. From 5 choices of reacting atoms it relaxed 179 poses with the bonds half made, tried to climb from 27 of them to saddles, and drove the bonds from 16 other starts, and found 10 paths, repeats included. The choices were of these sorts: over two bonded atoms; over two atoms that aren't bonded. 5 of the lowest paths were then tried in DFT. The record gives one that runs downhill from the gas if there is one, and otherwise the lowest, preferring those without side reactions. Each saddle has a negative curvature in DFT, and was followed down on both sides. A lower path, or another reaction altogether, may exist. Any barrier between the gas and the path's start wasn't searched for in DFT. Beside those counts, a second search from 40 new starts, with another learned potential, offered DFT two further paths. The path that is given came from it. The lowest product was also sought by a second search, from new starts.", "zero_point_terms": "They are harmonic, from the vibrations of 20 atoms at and around the reacting bonds, with all the others held. DFT's are from central differences of 0.03 Å, which soften the turning of an X–H, so that a free H₂'s or HF's reads up to about 200i cm⁻¹. "}, "known_errors": ["This sort of step hasn't been checked against measurements. Where 17 saddles from the same search were set against experiments, mostly for small molecules on silicon and metals, r²SCAN+rVV10's energy from the gas was off by 0.38 eV on average (70% of their mean size), and too low in 16. These checks, and any counts of repeated searches, are from calculations in our DFT code, another code. The quickest 26 of 28 steps that were searched afresh in both codes had the same sort of outcome, though in one a search found only a part of the path. Their r²SCAN+rVV10 barriers and other energies differed by a mean 0.018 eV (under 2%), and by at most 0.05 eV but for two reaction energies (0.13 and 0.28 eV), whose searches probably found different products. The other 2 weren't compared.", "In a random 44 steps with a whole barrier, a harder search from another seed moved that by a mean 0.04 eV (3%), and lowered no highest saddle by over 0.05 eV, but in two it found only a barrier 0.3 or 0.5 eV (5 or 48%) higher. Of eight with a partial or stray path, it lowered one by 1.05 eV (75% of those barriers' mean). Of 11 with no barrier, it gave a saddle in one. ", "Energies are electronic ones, extrapolated to no smearing, with no zero-point, thermal or entropy terms and no spin–orbit coupling. They hold for this slab and coverage, and the slab's size wasn't varied for this case."], "doubts": ["The slab is undoped, so the field of the crystal's spontaneous polarisation isn't screened by carriers.", "Some of these results are doubtful; see the notes after them."], "reacting_bonds": {"mechanism_searched": "The molecule's F goes to Zn. Its H goes to OH, which leaves as H₂O. The proton goes by way of H₂O, which takes it and gives up one of its own.", "site_and_mechanism": "over two bonded atoms", "bonds_to_form": ["Zn91–F115", "O117–H116", "O105–H118"], "bonds_to_break": ["F115–H116", "O117–H118"], "bonds_free_to_break_or_stay": ["O105–Zn91", "O105–Zn94", "O105–Zn99"]}, "outcome": "One saddle was found on the path. The step's largest rise is from the path's end to the products apart.", "values": [{"quantity": "barrier, for a later part of the step, with further reactions", "definition": "The energy of the saddle less that of the path's start. It isn't that of the equation as written, since other bonds have changed too (in the saddle, Zn94–O117 formed).", "eV": {"r²SCAN+rVV10": 0.32, "HSE06-D3(BJ)": 0.39, "rev-vdW-DF2": 0.33, "RPBE": 0.3}, "agreement": "The slab's 3 methods with dispersion span 0.07 eV, or 22% of r²SCAN+rVV10's value.", "zero_point_term_to_add_eV": {"r²SCAN+rVV10": -0.05}}, {"quantity": "saddle's energy from the gas, for a later part of the step, with further reactions", "definition": "The energy of the saddle less that of the reactants apart. It's negative where the saddle lies below the gas's level. It isn't that of the equation as written, since other bonds have changed too (in the saddle, Zn94–O117 formed).", "eV": {"r²SCAN+rVV10": -2.43, "HSE06-D3(BJ)": -2.29, "rev-vdW-DF2": -2.19, "RPBE": -1.45}, "agreement": "The slab's 3 methods with dispersion agree on the sign, and span 0.24 eV, or 10% of r²SCAN+rVV10's value. RPBE, without dispersion, has the same sign as r²SCAN+rVV10.", "zero_point_term_to_add_eV": {"r²SCAN+rVV10": 0.27}}, {"quantity": "reverse barrier, for a part of the step, with further reactions", "definition": "The energy of the saddle less that of the path's end. It isn't that of the equation as written, since other bonds have changed too (in the saddle, Zn94–O117 formed; in the path's end, Zn94–O117 and O106–H119 formed, and O117–H119 parted).", "eV": {"r²SCAN+rVV10": 0.5, "HSE06-D3(BJ)": 0.55, "rev-vdW-DF2": 0.45, "RPBE": 0.45}, "agreement": "The slab's 3 methods with dispersion span 0.10 eV, or 20% of r²SCAN+rVV10's value.", "zero_point_term_to_add_eV": {"r²SCAN+rVV10": 0.0}}, {"quantity": "largest rise, with further reactions", "definition": "Each method's own largest rise from one state to a later one, between the reactants and the products, among the states that it calculated. In r²SCAN+rVV10 it's from the path's end to the products apart. In r²SCAN+rVV10 its surface after the step lies 0.18 eV above the lowest product found, so a better way to the gas may need up to that much less. It isn't that of the equation as written, since other bonds have changed too (in the path's end, Zn94–O117 and O106–H119 formed, and O117–H119 parted).", "eV": {"r²SCAN+rVV10": 2.62, "HSE06-D3(BJ)": 2.52, "rev-vdW-DF2": 2.37, "RPBE": 1.5}, "agreement": "The slab's 3 methods with dispersion span 0.25 eV, or 10% of r²SCAN+rVV10's value.", "zero_point_term_to_add_eV": {"r²SCAN+rVV10": -0.23}}, {"quantity": "reaction energy", "definition": "The energy of the products apart less that of the reactants apart. It's negative where the step releases energy. The surface after was relaxed from this path's end, and may not be in its lowest form.", "eV": {"r²SCAN+rVV10": -0.32, "HSE06-D3(BJ)": -0.33, "rev-vdW-DF2": -0.27, "RPBE": -0.41}, "agreement": "The slab's 3 methods with dispersion agree on the sign, and span 0.06 eV, or 19% of r²SCAN+rVV10's value. RPBE, without dispersion, has the same sign as r²SCAN+rVV10.", "zero_point_term_to_add_eV": {"r²SCAN+rVV10": 0.04}}, {"quantity": "reaction energy to the lowest product found", "definition": "The same equation's energy, to the lowest product of a separate search over sites and conformers, which a learned potential proposed and DFT relaxed. No path to that product was calculated. This case's series take this value. Its route or site: over two bonded atoms. In it Zn92 is bonded to O85, O83, O80, O106 and F115; Zn95 is bonded to O88, O83, O81, O107 and F115; Zn97 is bonded to O88, O85, O79 and F115; F115 is bonded to Zn97, Zn92 and Zn95.", "eV": {"r²SCAN+rVV10": -0.5, "HSE06-D3(BJ)": -0.48, "rev-vdW-DF2": -0.47, "RPBE": -0.58}, "agreement": "The slab's 3 methods with dispersion agree on the sign, and span 0.03 eV, or 6% of r²SCAN+rVV10's value. RPBE, without dispersion, has the same sign as r²SCAN+rVV10."}, {"quantity": "reaction energy before anything leaves, with further reactions", "definition": "The energy of the path's end less that of the reactants apart. It isn't that of the equation as written, since other bonds have changed too (in the path's end, Zn94–O117 and O106–H119 formed, and O117–H119 parted).", "eV": {"r²SCAN+rVV10": -2.94, "HSE06-D3(BJ)": -2.84, "rev-vdW-DF2": -2.64, "RPBE": -1.91}, "agreement": "The slab's 3 methods with dispersion agree on the sign, and span 0.30 eV, or 10% of r²SCAN+rVV10's value. RPBE, without dispersion, has the same sign as r²SCAN+rVV10.", "zero_point_term_to_add_eV": {"r²SCAN+rVV10": 0.26}}, {"quantity": "desorption energy of what leaves, with further reactions", "definition": "The energy of the products apart less that of the path's end. It includes the surface's relaxation afterwards, and no barrier to it was searched for. In r²SCAN+rVV10 its surface after the step lies 0.18 eV above the lowest product found, so a better way to the gas may need up to that much less. It isn't that of the equation as written, since other bonds have changed too (in the path's end, Zn94–O117 and O106–H119 formed, and O117–H119 parted).", "eV": {"r²SCAN+rVV10": 2.62, "HSE06-D3(BJ)": 2.52, "rev-vdW-DF2": 2.37, "RPBE": 1.5}, "agreement": "The slab's 3 methods with dispersion agree on the sign, and span 0.25 eV, or 10% of r²SCAN+rVV10's value. RPBE, without dispersion, has the same sign as r²SCAN+rVV10.", "zero_point_term_to_add_eV": {"r²SCAN+rVV10": -0.23}}], "notes": ["In the potential, 8 of the 10 paths that were found reached the product with no saddle.", "No rate is given, since the barrier or the vibrations that were calculated don't support one."], "states": {"about": "All of these are r²SCAN+rVV10's, unless a key names another method. An atom's number is its place in the cell, and a bonded neighbour is any atom within about 1.3 times the sum of the covalent radii, which at a saddle can be a mere contact. Energies count from the surface before the step, with any arriving gas far away. An imaginary wavenumber is from DFT's curvature along a direction that the optimiser's model gave, so its size is roughly a lower limit. Stiff vibrations are the harmonic ones above 1300 cm⁻¹, of the atoms around the reacting bonds alone. A slab's gap and edges are those of the whole thin slab at its k-points, surface states and underside included, so they aren't the material's own. Where a molecule has no bound empty level, its LUMO is a state of its box. The dipole is the whole cell's, and is positive where its positive end is on top. Bader's charges are from VASP's smooth valence density, in basins that critic2 found, and in tests lay up to 0.23 e from those of our DFT code (about 6% of Si's, and 10% of H's). ", "in_order": [{"state": "the surface before the step", "is": "a minimum", "lengths_Å": {"O105–Zn91": 2.2, "O105–Zn94": 2.2, "O105–Zn99": 2.1}, "stiff_vibrations_per_cm": [3815, 3816, 3816], "bonded_neighbours_Å": {"Zn91": "O87 1.98, O82 2.05, O79 2.06, O105 2.20, O108 2.21", "Zn94": "O90 1.98, O80 2.05, O82 2.06, O105 2.20, O106 2.21", "Zn99": "O87 1.94, O90 1.94, O81 1.95, O105 2.10"}, "bader_charges_e": {"Zn91": 1.32, "Zn94": 1.32, "Zn99": 1.26, "O105": -1.3}, "gap_eV": {"r²SCAN+rVV10": 1.53, "HSE06-D3(BJ)": 2.83}, "band_edges_from_the_vacuum_eV": {"r²SCAN+rVV10": {"highest_filled": -4.23, "lowest_empty": -2.7}, "HSE06-D3(BJ)": {"highest_filled": -5.01, "lowest_empty": -2.18}}, "dipole_e_Å": 0.34}, {"state": "the first arriving gas", "is": "a molecule of HF", "lengths_Å": {"F115–H116": 0.92}, "stiff_vibrations_per_cm": [4055], "bonded_neighbours_Å": {"F115": "H116 0.92", "H116": "F115 0.92"}, "bader_charges_e": {"F115": -0.77, "H116": 0.77}, "homo_lumo_gap_eV": {"r²SCAN+rVV10": 9.72, "HSE06-D3(BJ)": 10.73}}, {"state": "the second arriving gas", "is": "a molecule of H₂O", "lengths_Å": {"O117–H118": 0.96}, "stiff_vibrations_per_cm": [1629, 3778, 3882], "bonded_neighbours_Å": {"O117": "H118 0.96, H119 0.96", "H118": "O117 0.96"}, "bader_charges_e": {"O117": -1.25, "H118": 0.62}, "homo_lumo_gap_eV": {"r²SCAN+rVV10": 7.19, "HSE06-D3(BJ)": 7.95}}, {"state": "the path's start", "is": "a minimum", "energy_eV": -2.75, "lengths_Å": {"Zn91–F115": 4.05, "O117–H116": 1.0, "O105–H118": 0.98, "F115–H116": 1.59, "O117–H118": 1.81, "O105–Zn91": 3.28, "O105–Zn94": 3.54, "O105–Zn99": 2.05}, "stiff_vibrations_per_cm": [1511, 1678, 3024, 3079, 3115, 3452, 3752, 3766], "bonded_neighbours_Å": {"Zn91": "O87 1.95, O79 1.97, O82 1.99, O108 2.12", "Zn94": "O90 1.95, O82 1.96, O80 1.97, O117 2.06", "Zn99": "O81 1.91, O87 1.95, O90 1.96, O105 2.05", "F115": "Zn100 1.95", "H116": "O117 1.00", "O117": "H119 1.00, H116 1.00, Zn94 2.06", "H118": "O105 0.98"}, "bader_charges_e": {"Zn91": 1.28, "Zn94": 1.28, "Zn99": 1.28, "O105": -1.34, "F115": -0.8, "H116": 0.71, "O117": -1.36, "H118": 0.68, "sum over the atoms from the gas": -0.09}, "gap_eV": {"r²SCAN+rVV10": 1.61, "HSE06-D3(BJ)": 2.92}, "dipole_e_Å": -0.51, "other_bonds_since_the_reactants": "Zn94–O117 and Zn100–F115 formed, and Zn93–O104, Zn94–O106, Zn96–O108 and Zn100–O107 parted"}, {"state": "the saddle", "is": "a saddle", "energy_eV": -2.43, "lengths_Å": {"Zn91–F115": 2.2, "O117–H116": 0.98, "O105–H118": 0.98, "F115–H116": 1.82, "O117–H118": 1.84, "O105–Zn91": 3.38, "O105–Zn94": 3.82, "O105–Zn99": 2.07}, "angles_deg": {"H116–F115–Zn91": 96, "O105–Zn91–F115": 93, "F115–H116–O117": 141, "H118–O117–H116": 114, "O117–H118–O105": 158, "Zn91–O105–H118": 75, "Zn94–O105–H118": 46, "Zn99–O105–H118": 103}, "stiff_vibrations_per_cm": [1368, 1684, 2831, 3373, 3507, 3530, 3768, 3782], "bonded_neighbours_Å": {"Zn91": "O79 2.01, O82 2.04, O87 2.04, O108 2.19, F115 2.20", "Zn94": "O82 1.92, O90 1.95, O80 1.96, O117 2.11", "Zn99": "O81 1.93, O87 1.94, O90 1.95, O105 2.07", "F115": "Zn100 2.13, Zn91 2.20", "H116": "O117 0.98", "O117": "H119 0.98, H116 0.98, Zn94 2.11", "H118": "O105 0.98"}, "bader_charges_e": {"Zn91": 1.34, "Zn94": 1.28, "Zn99": 1.27, "O105": -1.34, "F115": -0.81, "H116": 0.69, "O117": -1.34, "H118": 0.67}, "gap_eV": {"r²SCAN+rVV10": 1.59, "HSE06-D3(BJ)": 2.9}, "dipole_e_Å": -0.16, "other_bonds_since_the_reactants": "Zn100–F115 formed, and Zn93–O104, Zn94–O106 and Zn96–O108 parted"}, {"state": "the path's end", "is": "a minimum", "energy_eV": -2.94, "lengths_Å": {"Zn91–F115": 2.14, "O117–H116": 0.96, "O105–H118": 1.0, "F115–H116": 4.1, "O117–H118": 1.67, "O105–Zn91": 3.37, "O105–Zn94": 3.53, "O105–Zn99": 2.06}, "stiff_vibrations_per_cm": [1637, 1681, 2404, 3045, 3082, 3768, 3792, 3826], "bonded_neighbours_Å": {"Zn91": "O79 2.02, O87 2.05, O82 2.06, O108 2.14, F115 2.14", "Zn94": "O82 1.95, O90 1.99, O117 1.99, O80 2.00", "Zn99": "O81 1.94, O87 1.94, O90 1.95, O105 2.06", "F115": "Zn91 2.14, Zn97 2.14, Zn100 2.20", "H116": "O117 0.96", "O117": "H116 0.96, Zn94 1.99", "H118": "O105 1.00"}, "bader_charges_e": {"Zn91": 1.34, "Zn94": 1.28, "Zn99": 1.27, "O105": -1.36, "F115": -0.8, "H116": 0.62, "O117": -1.3, "H118": 0.68}, "gap_eV": {"r²SCAN+rVV10": 1.6, "HSE06-D3(BJ)": 2.91}, "dipole_e_Å": -0.16, "other_bonds_since_the_reactants": "Zn94–O117, Zn97–F115, Zn100–F115 and O106–H119 formed, and Zn92–O106, Zn93–O104, Zn94–O106, Zn96–O108 and O117–H119 parted"}, {"state": "the surface after the step", "is": "a minimum", "lengths_Å": {"Zn91–F115": 2.13}, "stiff_vibrations_per_cm": [3803, 3813], "bonded_neighbours_Å": {"Zn91": "O79 2.04, O108 2.05, O87 2.07, O82 2.09, F115 2.13", "Zn94": "O82 1.96, O90 1.98, O80 1.98, O106 2.10", "Zn99": "O87 1.87, O81 1.88, O90 1.89", "F115": "Zn91 2.13, Zn97 2.17, Zn100 2.18"}, "bader_charges_e": {"Zn91": 1.35, "Zn94": 1.28, "Zn99": 1.22, "F115": -0.8}, "gap_eV": {"r²SCAN+rVV10": 1.57, "HSE06-D3(BJ)": 2.87}, "band_edges_from_the_vacuum_eV": {"r²SCAN+rVV10": {"highest_filled": -4.97, "lowest_empty": -3.4}, "HSE06-D3(BJ)": {"highest_filled": -5.78, "lowest_empty": -2.9}}, "dipole_e_Å": -0.11, "other_bonds_since_the_reactants": "Zn97–F115 and Zn100–F115 formed, and Zn93–O104 and Zn96–O108 parted"}, {"state": "the first leaving gas", "is": "a molecule of H₂O", "lengths_Å": {"O105–H118": 0.96}, "stiff_vibrations_per_cm": [1629, 3779, 3883], "bonded_neighbours_Å": {"O105": "H118 0.96, H111 0.96", "H118": "O105 0.96"}, "bader_charges_e": {"O105": -1.23, "H118": 0.61}, "homo_lumo_gap_eV": {"r²SCAN+rVV10": 7.19, "HSE06-D3(BJ)": 7.95}}, {"state": "the second leaving gas", "is": "a molecule of H₂O", "lengths_Å": {"O117–H116": 0.96}, "stiff_vibrations_per_cm": [1633, 3777, 3881], "bonded_neighbours_Å": {"H116": "O117 0.96", "O117": "H116 0.96, H119 0.96"}, "bader_charges_e": {"H116": 0.61, "O117": -1.24}, "homo_lumo_gap_eV": {"r²SCAN+rVV10": 7.2, "HSE06-D3(BJ)": 7.96}}]}, "structures": {"about": "Positions in Å of the reacting groups and the atoms that hold them, with the vacuum along +z. The minima and saddles are r²SCAN+rVV10's. The slab is periodic in its plane, so two bonded atoms may be printed a cell apart."}, "notes_on_the_results": {"doubts": ["At the path's start F115–H116 and O117–H118 parted already. No saddle was located for that, and one may lie higher.", "By the path's end, Zn94–O117 and O106–H119 formed, and O117–H119 parted too. The equation doesn't show that, and the energies include it.", "By the path's start O105 has already moved by over 1 Å, with Zn91–O105, Zn93–O104, Zn94–O105, Zn94–O106, Zn96–O108 and Zn100–O107 parted. No saddle was located for that, and one may lie higher."]}, "run_times": ["search for the step's paths with the learned potential PET-MAD and D3(BJ) (119 atoms): 5,157 s on 16 vCPUs (AMD EPYC).", "starts for a second search with the learned potential PET-MAD and D3(BJ) (119 atoms): 418 s on 8 vCPUs (AMD EPYC).", "searches for saddles and their ends with a learned potential, and not DFT (119 atoms): 142 s on one shared H100.", "single points on a second search's paths with the learned potential PET-MAD and D3(BJ) (119 atoms): 217 s on 4 vCPUs (AMD EPYC).", "r²SCAN+rVV10 relaxation in VASP, with the learned potential PET-MAD choosing the steps, 9 runs (113 to 114 atoms): 729 to 2,455 s each on 32 vCPUs (AMD EPYC, Intel Xeon).", "r²SCAN+rVV10 single point in VASP, after a rough start in RPBE, 12 runs (113 to 119 atoms): 499 to 1,306 s each on 32 vCPUs (AMD EPYC, Intel Xeon).", "r²SCAN+rVV10 relaxation of a molecule in VASP, with the learned potential PET-MAD choosing the steps, 4 runs (2 to 3 atoms): 73 to 112 s each on 8 vCPUs (AMD EPYC).", "r²SCAN+rVV10 single point of a molecule in VASP, after a rough start in RPBE, 4 runs (2 to 3 atoms): 76 to 94 s each on 8 vCPUs (AMD EPYC).", "r²SCAN+rVV10 search for saddles and their ends in VASP, with the learned potential PET-MAD choosing the steps (119 atoms): 51,262 s on 32 vCPUs (AMD EPYC).", "search for the lowest product with the learned potential PET-MAD and D3(BJ), 2 runs (116 to 119 atoms): 373 to 425 s each on 16 vCPUs (AMD EPYC).", "first guesses at the step's saddles with the learned potential PET-MAD and D3(BJ) (116 atoms): 409 s on 16 vCPUs (AMD EPYC).", "relaxations with a learned potential, and not DFT (113 atoms): 18 s on one shared H100.", "checks of the proposed structures with the learned potential PET-MAD and D3(BJ) (116 atoms): 32 s on 8 vCPUs (AMD EPYC).", "relaxations with the learned potential PET-MAD and D3(BJ) (113 atoms): 40 s on 8 vCPUs (AMD EPYC).", "rev-vdW-DF2 single point in VASP, after a rough start in RPBE, 6 runs (113 to 119 atoms): 588 to 822 s each on 16 vCPUs (AMD EPYC, Intel Xeon).", "RPBE single point in VASP, after a rough start in RPBE, 6 runs (113 to 119 atoms): 481 to 723 s each on 16 vCPUs (AMD EPYC, Intel Xeon).", "HSE06-D3(BJ) single point in VASP, after a rough start in RPBE, 6 runs (113 to 119 atoms): 849 to 1,684 s each on 32 vCPUs (AMD EPYC, Intel Xeon).", "rev-vdW-DF2 single point of a molecule in VASP, after a rough start in RPBE, 4 runs (2 to 3 atoms): 34 to 42 s each on 8 vCPUs (AMD EPYC, Intel Xeon).", "RPBE single point of a molecule in VASP, after a rough start in RPBE, 4 runs (2 to 3 atoms): 19 to 20 s each on 8 vCPUs (AMD EPYC, Intel Xeon).", "HSE06-D3(BJ) single point of a molecule in VASP, after a rough start in RPBE, 4 runs (2 to 3 atoms): 25 to 31 s each on 8 vCPUs (AMD EPYC, Intel Xeon).", "r²SCAN+rVV10 force constants by finite differences in VASP, 5 runs (113 to 119 atoms): 13,471 to 33,494 s each on 32 vCPUs (AMD EPYC, Intel Xeon).", "r²SCAN+rVV10 force constants by finite differences in VASP, 4 runs (2 to 3 atoms): 263 to 425 s each on 8 vCPUs (AMD EPYC, Intel Xeon)."]}